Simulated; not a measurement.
{"formula": "BaSr2GaO4F", "space_group": "I4/mcm", "property": "Seebeck coefficient against doping and temperature", "of": {"carriers": "electrons"}, "method": {"name": "Boltzmann equation at a constant relaxation time, on HSE06's bands with spin–orbit coupling, as our own script fitted them to its levels and r²SCAN's", "program": "The DFT code and BoltzTraP2 26.3.1"}, "notes": ["BoltzTraP2 interpolated the bands from 81 k-points that symmetry leaves distinct, and misses further points near the edges by about 4 meV.", "Each mass is that of one parabolic band with as many electrons and the same conductivity or Seebeck coefficient.", "The values without an axis are for grains of all orientations side by side.", "While one sign of carrier conducts, the coefficient depends on how the relaxation time changes with energy, and not on its length. The second set of values has scattering in proportion to the density of states, which in doped crystals missed measurements by more, nearly always falling short, and sometimes had the wrong sign.", "The highest power factor is sought among the dopings of 10¹⁷ to 10²¹ per cm³ that give the coefficient the carriers' own sign, and leave the Fermi level within 0.5 eV of the gap.", "Doping only moves the Fermi level in the static crystal's bands, which is crude at 10²¹ per cm³. Phonon drag and polarons are left out, and whether the crystal can be so doped or so heated isn't calculated.", "The remaining notes are on the crystal's structure and ground state.", "The gap in r²SCAN is typically 20 to 30% too narrow, by our tests."], "caution": "Some of these results are doubtful; see the notes after them.", "structure": {"cell": {"a": 6.904, "c": 11.427}, "sites": [["Ba", "4a", 0, 0, 0.25], ["Sr", "8h", 0.1676, 0.6676, 0], ["Ga", "4b", 0, 0.5, 0.25], ["O", "16l", 0.1432, 0.6432, 0.3577], ["F", "4c", 0, 0, 0]], "relaxed_in": "r²SCAN", "starting_structure": "a calculated one from the Materials Cloud three-dimensional crystals database, as copied in the data set Massive Atomic Diversity"}, "values": {"net_doping_per_cm3": [1e+18, 1e+19, 1e+20, 1e+21], "seebeck_coefficient_microvolt_per_K": {"300 K": [-371, -184, -54, null], "600 K": [-462, -268, -102, null], "900 K": [-516, -320, -142, null]}, "seebeck_coefficient_with_scattering_by_density_of_states_microvolt_per_K": {"300 K": [-322, -142, -31, null], "600 K": [-412, -220, -66, null], "900 K": [-464, -268, -97, null]}, "seebeck_coefficient_by_axis_microvolt_per_K": {"a": {"300 K": [-371, -184, -54, null], "600 K": [-462, -267, -102, null], "900 K": [-516, -320, -142, null]}, "c": {"300 K": [-371, -184, -54, null], "600 K": [-462, -268, -103, null], "900 K": [-516, -320, -143, null]}}, "conductivity_over_relaxation_time_1e18_per_ohm_m_s": {"300 K": [0.071, 0.71, 6.6, null], "600 K": [0.069, 0.68, 6.4, null], "900 K": [0.066, 0.66, 6.3, null]}, "conductivity_over_relaxation_time_by_axis_1e18_per_ohm_m_s": {"a": {"300 K": [0.07, 0.69, 6.4, null], "600 K": [0.067, 0.67, 6.3, null], "900 K": [0.065, 0.64, 6.1, null]}, "c": {"300 K": [0.075, 0.74, 6.9, null], "600 K": [0.072, 0.72, 6.8, null], "900 K": [0.069, 0.69, 6.6, null]}}, "fermi_level_above_the_conduction_band_bottom_eV": {"300 K": [-0.04, 0.03, 0.19, null], "600 K": [-0.15, -0.02, 0.18, null], "900 K": [-0.27, -0.09, 0.16, null]}, "conductivity_mass_in_electron_masses": {"300 K": [0.4, 0.4, 0.43, null], "600 K": [0.41, 0.41, 0.44, null], "900 K": [0.43, 0.43, 0.45, null]}, "seebeck_mass_in_electron_masses": {"300 K": [0.39, 0.39, 0.39, null], "600 K": [0.39, 0.39, 0.4, null], "900 K": [0.4, 0.4, 0.41, null]}, "highest_power_factor_over_relaxation_time_1e10_W_per_m_K2_s": {"300 K": 2.6, "600 K": 7.0, "900 K": 13}, "doping_at_that_power_factor_per_cm3": {"300 K": 2e+19, "600 K": 6e+19, "900 K": 1e+20}, "seebeck_coefficient_at_that_power_factor_microvolt_per_K": {"300 K": -128, "600 K": -135, "900 K": -132}, "gap_of_these_bands_eV": 5.73}, "ground_state": {"method": "r²SCAN", "program": "dft", "energy_above_hull_meV_per_atom": 0, "magnetic_order": "none"}, "notes_on_the_results": {"notes": ["The bands are r²SCAN's, corrected by a fit to HSE06's own levels at 35 k-points. Near the edges the fit misses a point that is left out of it by about 3 meV, on average.", "The bands have a gap of 5.73 eV, against a gap of 4.78 eV in r²SCAN with spin–orbit coupling.", "Within 0.3 eV of their bottom, the conduction bands have minima at Γ (one valley).", "A null Seebeck coefficient at one doping is where the Fermi level would lie over 0.5 eV beyond the gap, which wasn't calculated."], "on_the_method": {"known_error": "In our only tests with gaps over 1 eV in r²SCAN, on three oxides and TiCoSb, whose gaps reach 2.2 eV, it fell short of all 14 measured coefficients, typically by a third."}}, "run_times": {"this_property": ["r²SCAN+SOC single point with band energies, 5 runs (18 atoms, 32 k-points): from 12 s (bands at 5 k-points) to 58 s (bands at 75 k-points) on 16 vCPUs (AMD EPYC), summing to 1.9 min.", "Gaussian-process model of a hybrid's correction to the bands, 3 runs: 1 to 2 s each on 4 vCPUs, summing to 4 s.", "HSE06+SOC single point with band energies, 2 runs (18 atoms, 16 k-points, light settings): 2.6 min (bands at 12 k-points) and 3.7 min (bands at 18 k-points) on 16 vCPUs (AMD EPYC).", "BoltzTraP2, band interpolation and Boltzmann transport (18 atoms, 16 bands, 81 irreducible k-points): 6 s on 4 vCPUs (AMD EPYC).", "BoltzTraP2, band interpolation and search for valleys (18 atoms, 16 bands, 81 irreducible k-points): 3 s on 4 vCPUs (AMD EPYC).", "Together these used 2.2 vCPU-hours."]}}